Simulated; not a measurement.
{"formula": "Na2VO(SO4)2", "space_group": "P2_12_12_1", "property": "effective masses", "method": {"name": "r²SCAN+U without spin–orbit coupling or phonons, as the bare bands' conductivity masses, averaged over each edge's carriers at 300 K", "program": "The DFT code and BoltzTraP2 26.3.1"}, "notes": ["A carrier's mass is the harmonic mean over directions.", "The distance to the next band is the least at one k-point, among the states within 0.1 eV of the edge.", "A density-of-states mass is that of one band with both spins which would hold as many carriers.", "The moments are held in their order, which a real crystal may have lost at 300 K. Another order, even of nearly the same energy, can halve or double a heavy mass.", "Values are capped at 50 mₑ. A heavier mass is only rough, and the interpolation's noise can make it far too light.", "These masses can depend strongly on the U, and with the same U two codes differed by a quarter in one of our tests. Real carriers in such a crystal may hop as small polarons, which are left out.", "Coordinates of k are in the reciprocal axes of the conventional cell.", "The remaining notes are on the crystal's structure and ground state.", "r²SCAN+U can choose the wrong magnetic order, or give one to a crystal that really has none.", "A U can give moments to a compound with one d electron that really has none, as it does the metal SrVO₃, and VO₂, whose ions really pair."], "caution": "Some of these results are doubtful; see the notes after them.", "structure": {"cell": {"a": 6.31, "b": 6.79, "c": 16.727}, "sites": [["Na", "4a", 0.132, 0.1019, 0.2555], ["Na", "4a", 0.2225, 0.6227, 0.5841], ["V", "4a", 0.0368, 0.6546, 0.91], ["S", "4a", 0.0388, 0.9081, 0.0702], ["S", "4a", 0.1436, 0.4035, 0.7486], ["O", "4a", 0.0142, 0.458, 0.8211], ["O", "4a", 0.0189, 0.8656, 0.8148], ["O", "4a", 0.0254, 0.9076, 0.9809], ["O", "4a", 0.0434, 0.4966, 0.9807], ["O", "4a", 0.0546, 0.1085, 0.099], ["O", "4a", 0.148, 0.3035, 0.3951], ["O", "4a", 0.223, 0.7873, 0.0948], ["O", "4a", 0.2271, 0.7678, 0.2662], ["O", "4a", 0.2221, 0.4313, 0.2223]], "relaxed_in": "r²SCAN+U (U = 1 eV on V)", "starting_structure": "a calculated one from the Materials Project"}, "values": {"electron_mass_mₑ": 14, "electron_masses_by_direction_mₑ": {"along a": 5.2, "along b": "over 50", "along c": "over 50"}, "electron_density_of_states_mass_mₑ": 12, "effective_density_of_conduction_states_at_300_K_per_cm3": 1.1e+21, "conduction_bottom_at": "zone-boundary point k = (0.5, 0.5, 0)", "distance_to_the_next_conduction_band_of_its_spin_eV": 0.0, "distance_to_the_conduction_bottom_of_the_other_spin_eV": 0.75, "hole_mass_mₑ": 11, "hole_masses_by_direction_mₑ": {"along a": 3.9, "along c": "over 50", "along b": "over 50"}, "hole_density_of_states_mass_mₑ": 8.6, "effective_density_of_valence_states_at_300_K_per_cm3": 6.3e+20, "valence_top_at": "Γ", "distance_to_the_next_valence_band_of_its_spin_eV": 0.0, "distance_to_the_valence_top_of_the_other_spin_eV": 0.95}, "ground_state": {"method": "r²SCAN+U", "program": "dft", "energy_above_hull_meV_per_atom": 0, "magnetic_order": "ferromagnetic", "kind_of_order_is_decided_in_this_method": false}, "notes_on_the_results": {"notes": ["Electrons, whose edge lies at the zone-boundary point k = (0.5, 0.5, 0): 5.19 mₑ along a, 65 along b and 400 along c, with a harmonic mean of 14.2. Their density-of-states mass, that of one band with both spins which would hold as many carriers as all their valleys do, is 12.4 mₑ. Two bands of one spin meet at the edge, to within 5 meV. The other spin's edge lies about 0.75 eV higher.", "Holes, whose edge lies at Γ: 3.86 mₑ along a, 69 along c and 340 along b, with a harmonic mean of 10.8. Their density-of-states mass, that of one band with both spins which would hold as many carriers as all their valleys do, is 8.58 mₑ. At the edge's own wavevector, the next band of its spin lies 0.02 eV lower. Among the states within 0.1 eV of the edge, that vertical distance falls to zero. The other spin's edge lies about 0.95 eV lower.", "The gap of these bands, 2.49 eV, is well under HSE06's, 4.17, but HSE06 can overstate the gaps of such compounds, so either may be the nearer.", "The remaining notes are on the crystal's structure and ground state.", "The magnetic order is undecided, since the lowest states are too close to rank with confidence."], "on_the_method": {"known_error": "We have no test on magnets or on bands as narrow as its electrons' and holes', whose masses depend strongly on the functional and the U, and whose real carriers often hop as small polarons."}}, "run_times": {"this_property": ["r²SCAN+U single point with band energies, 7 runs (56 atoms, 60 k-points, spin-polarised): from 56 s (bands at 1 k-point) to 7.6 min (bands at 160 k-points) on 16 vCPUs (AMD EPYC), summing to 32 min.", "BoltzTraP2, band interpolation and Boltzmann transport (56 atoms, 12 bands, 113 irreducible k-points): 3 s on 4 vCPUs (AMD EPYC).", "Together these used 8.6 vCPU-hours."]}}